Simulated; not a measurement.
{"formula": "Cu2ZnSiSe3S", "space_group": "Cm", "property": "surface energy and band edges", "of": {"face": "(1 1 0)", "terminations": ["half a plane of Zn, with Se at 0.63 Å beneath it as cut", "half a plane of Zn, with Se at 0.72 Å beneath it as cut"]}, "method": {"name": "r²SCAN on a slab, with HSE06 for the band edges that are marked so", "program": "dft", "known_error": "In our tests on ten faces, ionisation energies were on average 0.4 eV off in HSE06 and 0.8 in r²SCAN, and up to 1.1 and 1.7 too low (MgO), and seven faces' affinities 0.3 and 0.4 eV off on average, and up to 0.9 and 1.2; the surface energy is untested."}, "notes": ["The cut leaves half of one plane on each side, and a face that ends in a whole plane can have very different values.", "The slab's two sides differ, so its energy and stress are their means, and any pair of numbers is in the order of the terminations.", "The slab is bare and stoichiometric. A learned potential (PET-OMat) chose its cut and starting positions, from which r²SCAN relaxed it, with its middle held. A reconstruction may have been missed.", "The remaining notes are on the crystal's structure and ground state.", "r²SCAN puts Cu's and Ag's filled d levels too high, so such a compound's gap is typically 0.6 to 1.1 eV too narrow, and can close."], "caution": "Some of these results are doubtful; see the notes after them.", "values": {"mean_surface_energy_J_per_m2": 0.5, "ionisation_energy_eV": [4.98, 5.15], "electron_affinity_eV": [3.97, 4.14], "ionisation_energy_hse06_eV": [5.54, 5.72], "electron_affinity_hse06_eV": [3.76, 3.94], "mean_tensile_surface_stress_averaged_over_directions_N_per_m": -0.1, "outer_atoms_move_out_from_slab_middle_A": [{"Zn": -1.35}, {"Zn": -1.63}]}, "structure": {"cell": {"a": 7.674, "b": 7.729, "c": 6.656, "beta": 124.82}, "sites": [["Cu", "4b", 0, 0.235, 0], ["Zn", "2a", 0.4854, 0, 0.4802], ["Si", "2a", 0.9984, 0, 0.4817], ["Se", "2a", 0.6321, 0, 0.2303], ["Se", "4b", 0.1197, 0.2372, 0.736], ["S", "2a", 0.1079, 0, 0.2447]], "relaxed_in": "r²SCAN", "starting_structure": "a calculated one from the Open Quantum Materials Database", "slab": {"atoms": 80, "thickness_A": 24.4, "surface_cell": {"a": 6.66, "b": 10.23, "gamma": 102.9}}}, "ground_state": {"method": "r²SCAN", "program": "dft", "energy_above_hull_meV_per_atom": 10, "magnetic_order": "none"}, "notes_on_the_results": {"notes": ["Relaxing moves Zn atoms by up to 1.7 Å, so the values are of a face that has rearranged, and may no longer end as it was cut.", "The cut breaks 6.0 Cu–Se (2.41 Å), 4.5 Zn–Se (2.47 to 2.48 Å) and 1.5 Zn–S (2.38 Å) bonds per nm², for the two new faces together.", "Another cut of this face gives 0.57 J/m², as the mean of its two sides."]}, "run_times": {"this_property": ["The learned potential PET-OMat, first guess at the structure, which DFT may not use (8 atoms): 20 s on 4 vCPUs (AMD EPYC).", "The learned potential PET-OMat, screening and relaxations of candidate slabs, 3 runs (at most 128 atoms): from 39 s (1 face) to 2.8 min (14 faces) on 16 vCPUs, summing to 4.6 min.", "r²SCAN single point, 22 runs: from 18 s (32 atoms, 16 k-points, cell with vacuum) to 8.7 min (80 atoms, 54 k-points, cell with vacuum) on 16 vCPUs (AMD EPYC), summing to 48 min.", "r²SCAN single point, 10 runs: from 16 s (8 atoms, 60 k-points) to 71 s (32 atoms, 16 k-points, cell with vacuum) on 4 vCPUs, summing to 6.4 min.", "r²SCAN relaxation in a fixed cell, 10 runs (cell with vacuum): from 20 s (32 atoms, 9 k-points, 5 steps) to 5.3 min (80 atoms, 12 k-points, 7 steps) on 16 vCPUs, summing to 16 min.", "r²SCAN single point with band energies, 3 runs: from 5 s (8 atoms, 45 k-points, bands at 1 k-point) to 2.4 min (32 atoms, 16 k-points, bands at 38 k-points, cell with vacuum) on 4 vCPUs (AMD EPYC), summing to 2.8 min.", "r²SCAN single point with band energies, 4 runs (cell with vacuum): from 1.7 min (40 atoms, 12 k-points, bands at 29 k-points) to 4.4 min (80 atoms, 15 k-points, bands at 17 k-points) on 16 vCPUs (AMD EPYC), summing to 13 min.", "HSE06 single point with band energies (8 atoms, 100 k-points, bands at 4 k-points): 24 s on 16 vCPUs (AMD EPYC 9R45).", "HSE06 single point, 5 runs (cell with vacuum): from 5.5 min (24 atoms, 6 k-points) to 74 min (48 atoms, 6 k-points) on 16 vCPUs (AMD EPYC), summing to 3.3 h.", "Together these used 75 vCPU-hours.", "These runs were for 5 cuts of its faces together."]}}